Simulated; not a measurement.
{"formula": "C14H8Cl2N2O4", "space_group": "P-1", "property": "relaxed structure and formation energy", "method": {"name": "r²SCAN+rVV10", "program": "dft", "known_error": "On molecular and organic crystals with hydrogen in our tests, none with a Hubbard U, it put 14 formation energies 0.1 eV per atom below their measured enthalpies, and made volumes 5% too small, on average. Its competing phases and elements may have used any of our builds. Put on one zero, their energies agreed within 0.13 meV per atom in nine of ten, but about one magnetic run in fifty ended in another state."}, "notes": ["The hull is built from a list of measured and predicted phases of these elements, in the same method. Most of those were relaxed by a learned potential and then loosely by DFT, which in a few left the potential's cell as it was.", "The formation energy leaves out zero-point energy, which matters with so much hydrogen.", "The cohesive energy is relative to free atoms, and not to free molecules.", "An organic compound can lie far above the hull and still keep, since its bonds change only over high barriers.", "The groups are judged by their atoms' distances, and leave out bonds to metals.", "A label such as C1 counts that element's sites, in the structure's order.", "The formation energy is relative to graphite, H₂ molecules, O₂ molecules, N₂ molecules and Cl₂ molecules.", "Our list of phases has no other structure of this formula, so none was compared."], "caution": "Some of these results are doubtful; see the notes after them.", "values": {"formation_energy_eV_per_atom": -0.226, "energy_above_hull_meV_per_atom": 333, "cohesive_energy_eV_per_atom": 5.23, "band_gap_eV": 1.4, "gap_is_direct": false, "least_direct_gap_eV": 1.43, "density_g_per_cm3": 1.78, "volume_Å3_per_atom": 10.54, "magnetic_order": "none", "covalent_groups_of_non_metals_per_formula_unit": {"C6H2Cl2O4": 1, "C8H6N2": 1}, "dimensions_of_bonding": 0, "is_polar": false, "nearest_neighbours_Å": {"H–O": 1.03, "C–H": 1.08, "C–O": 1.22, "C–N": 1.31, "C–C": 1.36, "C–Cl": 1.71}, "neighbours": {"C1, C2, C6 and C7": "1 O at 1.22 to 1.30 Å and 2 C at 1.36 to 1.51 Å", "C3, C8, C9 and C11": "1 H at 1.08 to 1.09 Å and 2 C at 1.37 to 1.41 Å (C–C–C 119 to 121°)", "C4 and C5": "2 C at 1.36 to 1.44 Å (121° apart) and 1 Cl at 1.71 Å", "C10 and C13": "1 N at 1.36 Å and 2 C at 1.41 to 1.43 Å", "C12 and C14": "1 H at 1.08 Å, 1 N at 1.31 to 1.32 Å and 1 C at 1.41 Å (N–C–C 122°)", "H1, H2, H3, H4, H7 and H8": "1 C at 1.08 to 1.09 Å", "H5 and H6": "1 O at 1.03 Å, facing 1 N at 1.64 to 1.68 Å (O–H···N 157 to 159°)", "O1 and O2": "1 C at 1.22 to 1.23 Å", "O3 and O4": "1 H at 1.03 Å and 1 C at 1.30 Å", "N1 and N2": "2 C at 1.31 to 1.36 Å (118° apart)", "Cl1 and Cl2": "1 C at 1.71 Å"}, "lowest_mixture_of_other_formulas": [{"formula": "NH4Cl", "space_group": "P-43m", "share_of_atoms": 0.4, "formation_energy_eV_per_atom": -0.706, "structure_is_from": "the Materials Project"}, {"formula": "C", "share_of_atoms": 0.4}, {"formula": "CO2", "space_group": "Pa-3", "share_of_atoms": 0.2, "formation_energy_eV_per_atom": -1.384, "structure_is_from": "the Materials Project"}], "energy_above_that_mixture_meV_per_atom": 333}, "structure": {"cell": {"a": 3.697, "b": 7.829, "c": 22.041, "alpha": 93.66, "beta": 96.64, "gamma": 91.14}, "sites": [["C", "2i", 0.0216, 0.047, 0.4385], ["C", "2i", 0.033, 0.945, 0.9374], ["C", "2i", 0.1165, 0.5988, 0.7712], ["C", "2i", 0.1359, 0.1685, 0.0245], ["C", "2i", 0.1448, 0.8395, 0.5194], ["C", "2i", 0.1731, 0.882, 0.461], ["C", "2i", 0.1693, 0.1197, 0.9649], ["C", "2i", 0.1844, 0.4607, 0.8058], ["C", "2i", 0.1801, 0.5924, 0.7091], ["C", "2i", 0.3208, 0.3107, 0.779], ["C", "2i", 0.3183, 0.4486, 0.6823], ["C", "2i", 0.4205, 0.9705, 0.2765], ["C", "2i", 0.3929, 0.3054, 0.7167], ["C", "2i", 0.4992, 0.9669, 0.2154], ["H", "2i", 0.0111, 0.713, 0.7925], ["H", "2i", 0.1329, 0.4646, 0.8533], ["H", "2i", 0.1188, 0.7007, 0.6817], ["H", "2i", 0.3157, 0.0839, 0.2983], ["H", "2i", 0.317, 0.1738, 0.8846], ["H", "2i", 0.3469, 0.8315, 0.3805], ["H", "2i", 0.37, 0.4419, 0.635], ["H", "2i", 0.4583, 0.0778, 0.1887], ["O", "2i", 0.045, 0.0753, 0.385], ["O", "2i", 0.0732, 0.909, 0.8837], ["O", "2i", 0.3314, 0.784, 0.4225], ["O", "2i", 0.3216, 0.2196, 0.9295], ["N", "2i", 0.3804, 0.1712, 0.812], ["N", "2i", 0.4686, 0.8369, 0.3095], ["Cl", "2i", 0.2885, 0.3664, 0.0556], ["Cl", "2i", 0.3102, 0.6517, 0.5452]], "relaxed_in": "r²SCAN+rVV10", "before_relaxation": {"source": "a measured one from the Crystallography Open Database", "space_group": "P-1", "cell": {"a": 3.796, "b": 7.776, "c": 22.483, "alpha": 93.44, "beta": 94.34, "gamma": 92.32}, "sites": [["C", "2i", 0.0157, 0.0424, 0.4388], ["C", "2i", 0.0353, 0.949, 0.9386], ["C", "2i", 0.1313, 0.608, 0.7711], ["C", "2i", 0.1356, 0.1697, 0.0238], ["C", "2i", 0.1411, 0.8397, 0.5185], ["C", "2i", 0.1634, 0.8792, 0.4613], ["C", "2i", 0.1713, 0.1232, 0.9655], ["C", "2i", 0.1978, 0.4714, 0.8051], ["C", "2i", 0.2009, 0.6021, 0.7098], ["C", "2i", 0.3379, 0.3216, 0.7793], ["C", "2i", 0.3412, 0.4587, 0.6839], ["C", "2i", 0.3932, 0.9577, 0.2744], ["C", "2i", 0.415, 0.3159, 0.7182], ["C", "2i", 0.4737, 0.9533, 0.2139], ["H", "2i", 0.0372, 0.7085, 0.7888], ["H", "2i", 0.1499, 0.4772, 0.846], ["H", "2i", 0.15, 0.6977, 0.6867], ["H", "2i", 0.2997, 0.0592, 0.2914], ["H", "2i", 0.331, 0.189, 0.8957], ["H", "2i", 0.338, 0.812, 0.388], ["H", "2i", 0.3888, 0.4554, 0.6429], ["H", "2i", 0.4338, 0.052, 0.1918], ["O", "2i", 0.032, 0.0691, 0.3861], ["O", "2i", 0.0774, 0.9141, 0.8855], ["O", "2i", 0.3146, 0.7776, 0.4223], ["O", "2i", 0.3271, 0.2274, 0.9303], ["N", "2i", 0.3983, 0.1828, 0.8126], ["N", "2i", 0.4432, 0.8263, 0.3079], ["Cl", "2i", 0.2875, 0.3676, 0.055], ["Cl", "2i", 0.3045, 0.6538, 0.5444]]}}, "measured": ["Measured at 95 K: a = 3.796 Å, b = 7.776 Å, c = 22.483 Å, α = 93.44°, β = 94.34° and γ = 92.32° (Gotoh et al., Acta Crystallographica E, 2007; COD 2216089). The relaxed volume is 4.2% smaller. In the measured cell, the relaxed fractional coordinates put every atom but H within 0.15 Å of its measured place, and every H within 0.27 Å. A measured place of H is often rough, above all where it was found with X-rays, which hardly see H and put it too near the atom that it is bonded to."], "notes_on_the_results": {"notes": ["DFT reaches this structure both by itself and after a learned potential has taken the relaxation's first steps. No distortion of lower symmetry was looked for, except any that an order of spins or orbitals brings, so the crystal may be unstable against one.", "The strongest bonds, judged by their lengths, form separate C₈H₆N₂ and C₆H₂O₄Cl₂ groups, and the shortest contact between those is H–N at 1.64 Å. Between atoms other than H it is O–N at 2.63 Å.", "No moments survive from a start with parallel spins.", "The band gap is indirect, from a point near k = (−0.31, 0.5, 0.47) to a point near k = (0.12, 0.01, 0.38). The least direct gap lies at a point near k = (0.25, −0.49, 0.25). Here k is in the reciprocal axes of the conventional cell.", "In our tests on crystals of molecules, so narrow a gap in r²SCAN+rVV10 was typically 25 to 40% narrower than HSE06's, which may itself be too narrow."]}, "run_times": {"relaxation_and_ground_state": ["The learned potential PET-MAD, first guess at the structure, which DFT may not use (60 atoms): 51 s on 4 vCPUs (AMD EPYC).", "r²SCAN+rVV10 single point, 2 runs (60 atoms, 18 k-points, spin-polarised): 20 to 38 s each on 16 vCPUs (Intel Xeon).", "r²SCAN+rVV10 relaxation, 5 runs (60 atoms): from 12 s (18 k-points, 5 steps) to 69 s (72 k-points, 2 steps) on 16 vCPUs, summing to 2.3 min.", "r²SCAN+rVV10 single point with band energies, 2 runs (60 atoms, 18 k-points): 12 s (bands at 45 k-points) and 30 s (bands at 74 k-points) on 16 vCPUs (AMD EPYC).", "Together these used 66 vCPU-minutes."]}}